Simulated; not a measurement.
{"material": "P6/mmm TaB₂(0001) on P6₃/mmc Ti₂GaC(0001)", "family": "joints between two conductors", "design": {"substrate": "Ti2GaC", "film": "TaB2", "fit": 1}, "method": "One abrupt interface between two stoichiometric slabs in vacuum, at 0 K, with the film strained to the substrate. Indices are on the axes of each space group's standard setting. Each crystal was relaxed beforehand in r²SCAN+rVV10 in VASP. The learned potential PET-MAD ranked its faces and endings, and with D3 chose the arrangement, and but for magnetic metals and some other magnets set the film's thinning and inner displacements and each slab's far face, which DFT holds as they are. r²SCAN+rVV10 in our DFT code (PAW, 480 eV, dipole correction) relaxed up to 6 Å on each side of the interface, and the same atoms of each slab alone, for up to three pairs of endings. The values are those of the pair with the highest work of separation less the cost of its two cuts, which is the potential's less what the bare slabs gain in DFT.", "check_against_measurements": {"summary": "The works were compared with published values for 30 pairs. The 6 pairs of solid elements, whose values rest on estimated surface energies, were 0.27 J/m² off (root mean square), but the 24 of a metal on a carbide, nitride or boride, mostly measured as liquid drops and then raised by 28% (the median by which the solid metals' calculated surface energies exceed their liquids' measured surface tensions), were 1.3 J/m² too high on average, and their differences hardly beat predicting none (1.15 against 1.26 J/m²). The work functions of 41 faces, nearly all of elements, were 0.31 eV off, and 0.11 eV too low on average. Works between other compounds, and the distance, are unchecked. About a fifth of the library was added after this comparison: most of its magnets, ordered alloys and semimetals, every crystal of over 24 atoms, and those with Pr, Nd or a noble gas.", "properties": {"work of separation": {"bar": "missed, with an error in a change of 1.18 J/m², against a bar of 0.45 and 1.44 for predicting no change", "least_change_taken_as_resolved": "1.45 J/m²"}, "contact potential": {"bar": "missed, with an error in a change of 0.41 eV, against a bar of 0.30 and 0.82 for predicting no change", "least_change_taken_as_resolved": "0.45 eV"}}}, "warnings": ["Nothing tests whether the two crystals would react, or whether this interface could be grown. Other faces, endings or oxygen contents can give very different values."], "substrate": {"formula": "Ti2GaC", "space_group": "P6_3/mmc", "lattice_lengths_A": [3.064, 3.064, 13.316], "face": "(0001)", "cells_in_the_ending": 1, "outer_planes_before_relaxing": "Ti, C at 1.1 Å, Ti at 2.3 Å", "bare_work_function_eV": 4.84}, "film": {"formula": "TaB2", "space_group": "P6/mmm", "lattice_lengths_A": [3.082, 3.082, 3.31], "face": "(0001)", "cells_in_the_ending": 1, "outer_planes_before_relaxing": "B₂, Ta at 1.7 Å", "note": "The lattice lengths are the unstrained crystal's, and the bare levels the strained film's.", "bare_work_function_eV": 6.33}, "fit": "1 cell of TaB₂(0001) on 1 of Ti₂GaC(0001), with [2-1-10] along [11-20], in 8.1 Å² and 20 atoms; the film is strained by −0.6% and −0.6% in the plane and +0.6% along its normal", "values": {"work_of_separation_J_per_m2": 7.55, "shortest_distance_across_A": 2.36, "contact_potential_eV": 1.49}, "standard_errors": {}, "definitions": {"work_of_separation_J_per_m2": "The energy to part the interface into two relaxed slabs, with the film still strained.", "shortest_distance_across_A": "The shortest distance between an atom of the substrate and one of the film.", "contact_potential_eV": "The film's work function less the substrate's, on the bare faces that join."}, "search": ["the learned potential PET-MAD, with D3's dispersion, relaxed 32 placings of 4 pairs of endings, and has a work of separation of 7.91 J/m² for this one", "Ti₂GaC ends, before relaxing and in one cell of its face, in Ti, C at 1.1 Å, Ti at 2.3 Å", "TaB₂ ends, before relaxing and in one cell of its face, in B₂, Ta at 1.7 Å"], "other_endings": [], "bonding": "shortest distance across 2.36 Å (B–Ti, the film's atom first); contacts within 1.17 times their covalent radii and 0.7 Å of both atoms' shortest: B–Ti 73.8 per nm² at 2.36–2.38 Å", "structure": {"cell_A": [[3.064, 0.0, 0.0], [-1.532, 2.654, 0.0], [0.0, 0.0, 38.4]], "symbols": "Ga Ti C Ti Ga Ti C Ti Ta B B Ta B B Ta B B Ta B B", "substrate_atoms": 8, "positions_from_the_learned_potential_A": [[0.0, 1.77, 7.1], [1.53, 0.88, 9.23], [1.53, 2.65, 10.38], [-0.0, 1.77, 11.52], [1.53, 0.88, 13.68], [0.0, 1.77, 15.86], [-1.53, 2.65, 16.93], [1.53, 0.89, 18.22], [1.53, 0.89, 31.3], [-0.0, 0.0, 29.74], [0.0, 1.77, 29.74], [1.53, 0.89, 28.08], [0.0, 0.0, 26.41], [0.0, 1.77, 26.41], [1.53, 0.89, 24.75], [0.0, 0.0, 23.1], [0.0, 1.77, 23.1], [1.53, 0.89, 21.45], [0.0, 0.0, 19.8], [0.0, 1.77, 19.78]], "relaxed_positions_A": [[0.0, 1.77, 7.1], [1.53, 0.88, 9.23], [1.53, 2.65, 10.38], [-0.0, 1.77, 11.52], [1.53, 0.88, 13.68], [0.0, 1.77, 15.86], [-1.53, 2.66, 16.92], [1.53, 0.89, 18.21], [1.53, 0.89, 31.34], [-0.0, -0.0, 29.78], [-0.0, 1.77, 29.78], [1.53, 0.88, 28.12], [-0.0, 0.0, 26.45], [-0.0, 1.77, 26.45], [1.53, 0.89, 24.79], [-0.0, 0.0, 23.12], [-0.0, 1.77, 23.13], [1.53, 0.89, 21.49], [-0.0, 0.0, 19.81], [0.0, 1.77, 19.78]], "largest_force_eV_per_A": 0.026}, "run_times": ["structure search with the learned potential PET-MAD and D3 (20 atoms): 101 s on 16 vCPUs (AMD EPYC).", "r²SCAN+rVV10 relaxation of a slab in our DFT code, 3 runs (8 to 20 atoms): 18 to 34 s each on 16 vCPUs (AMD EPYC, Intel Xeon).", "r²SCAN+rVV10 single point of a slab in our DFT code, 3 runs (8 to 20 atoms): 10 to 45 s each on 16 vCPUs (Intel Xeon)."]}